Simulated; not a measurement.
{"formula": "Sr2RhPdSn4", "space_group": "Amm2", "property": "plasma frequency and Fermi velocity", "method": {"name": "r²SCAN", "program": "The DFT code and BoltzTraP2 26.3.1", "known_error": "In our tests on 28 metals, its plasma frequencies missed the measured ones by 13% in the median and were mostly too high, most of all in the magnets Fe and FeSn, at 1.7 and 2.6 times the measured."}, "notes": ["BoltzTraP2 interpolated the bands from 1224 irreducible k-points. The sums over the Fermi surface are at 300 K, without spin–orbit coupling. The plasma frequency is Drude's, unscreened. All electrons are taken to have one mean free path λ, which isn't calculated. Correlations that make electrons heavier are left out."], "values": {"plasma_frequency_eV": 4.47, "rms_fermi_velocity_1e5_m_per_s": 7.06, "resistivity_times_mean_free_path_1e-16_ohm_m2": 17.9, "lowest_plasma_frequency_eV": 3.85, "highest_plasma_frequency_eV": 4.91, "resistivity_times_mean_free_path_along_best_axis_1e-16_ohm_m2": 14.5, "resistivity_times_mean_free_path_along_worst_axis_1e-16_ohm_m2": 23.5}, "structure": {"cell": {"a": 7.659, "b": 4.397, "c": 11.861}, "sites": [["Sr", "2a", 0, 0, 0], ["Sr", "2b", 0.5, 0, 0.1171], ["Rh", "2a", 0, 0, 0.2711], ["Pd", "2b", 0.5, 0, 0.8443], ["Sn", "4c", 0.1967, 0, 0.7146], ["Sn", "4c", 0.2966, 0, 0.4015]], "relaxed_in": "r²SCAN", "starting_structure": "a calculated one from the Open Quantum Materials Database"}, "ground_state": {"method": "r²SCAN", "program": "dft", "energy_above_hull_meV_per_atom": 5, "magnetic_order": "none"}, "notes_on_the_results": {"notes": ["The plasma frequency is 4.91 eV along a, 4.59 along b and 3.85 along c, with a root mean square of 4.47. On their own k-mesh, these sums have 0.38 states per eV and atom at the Fermi level.", "The resistivity times λ is 14.5 × 10⁻¹⁶ Ω m² along a, 17.8 along b and 23.5 along c, with a harmonic mean of 17.9."]}, "run_times": {"this_property": ["r²SCAN single point with band energies (8 atoms, 240 k-points, bands at 83 k-points): 45 s on 4 vCPUs (AMD EPYC).", "r²SCAN single point with band energies, 6 runs (8 atoms, 240 k-points): from 18 s (bands at 192 k-points) to 51 s (bands at 1,224 k-points) on 16 vCPUs (AMD EPYC), summing to 2.7 min.", "BoltzTraP2, band interpolation and Boltzmann transport, 4 runs (8 atoms, 5 bands): from 6 s (83 irreducible k-points) to 10 s (1,224 irreducible k-points) on 4 vCPUs (Intel Xeon), summing to 30 s.", "Together these used 48 vCPU-minutes."]}}